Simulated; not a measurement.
{"material": "amorphous Ta₈₀Si₁₅Nb₅ oxide", "family": "optical oxide films and glasses", "design": {"base": "Ta", "second": "Si", "second_percent": 15, "third": "Nb", "third_percent": 5, "fourth": null, "fourth_percent": 0}, "nominal_atomic_percent": {"Nb": 1.46, "O": 70.8, "Si": 4.38, "Ta": 23.36}, "method": "One cell of this glass, which learned potentials quenched from the melt and DFT then relaxed. One cell's values scatter about the glass's. Springs kept the hot anions from pairing. So fast a quench leaves more disorder than a real glass has, and the composition may really crystallise or unmix. VASP then calculated the cells in r²SCAN+rVV10 at one k-point, without spin. A cell counts as relaxed if no force is over 0.15 eV/Å. A learned potential proposes how the ions follow a strain or a field, and directions in which it slides are pinned. That can leave one cell's modulus a fifth too high. The moduli are Voigt's averages, an upper bound. Neighbours are counted within 1.32 times the cation's usual distance to its three nearest anions, and their means are over the cations. The mean bond length averages each kind of bond's median. The formation energy is from the elements' crystals and molecules, whose runs had their own cutoff and k-meshes, with no correction. The electrons' responses are plain r²SCAN's. The spectrum is of independent electrons on a finer mesh, with the empty bands raised by HSE06's shift. Tauc's line is fitted where α is 30,000 to 200,000 per cm, and no gap is given where it ends well below the cells' lowest transitions. The index is at 633 nm, from ε∞ in a finite field, with that spectrum's dispersion.", "check_against_measurements": {"summary": "Against measurements on dense films and bulk glasses of oxides and oxynitrides, this method's mean error, and its root-mean-square error in a change, were: density 1% low and 5% (45 cases); Young's modulus 18% low and 21% (29 cases); index 1% high and 3% (34 cases); dielectric constant κ 3% low and 37% (76 cases); Tauc gap 13% low and 23% (31 cases, and 1 with no value). Over amorphous materials of all sorts, they were 1% high and 2% for 50 bond lengths, and 1% high and 13% for 53 coordination numbers. No formation energy or thermal conductivity was compared.", "properties": {"density": {"bar": "met", "least_change_taken_as_resolved": "12%"}, "Young's modulus": {"bar": "missed, with an error in a change of 21% (23% among films), against a bar of 11% and 64% for predicting no change", "least_change_taken_as_resolved": "26%"}, "refractive index": {"bar": "missed, with an error in a change of 4.1% among films, against a bar of 3.5% and 19% for predicting no change", "least_change_taken_as_resolved": "7%"}, "dielectric constant κ": {"bar": "missed, with an error in a change of 37% (45% among films), against a bar of 15% and 90% for predicting no change", "least_change_taken_as_resolved": "57%"}, "Tauc gap": {"bar": "missed, with an error in a change of 23%, against a bar of 9% and 39% for predicting no change", "least_change_taken_as_resolved": "26%"}, "mean bond length": {"bar": "missed, with an error in a change of 2.7% among films, against a bar of 2% and 22% for predicting no change", "least_change_taken_as_resolved": "4%"}, "mean coordination number": {"bar": "missed, with an error in a change of 13% (15% among films), against a bar of 10% and 69% for predicting no change", "least_change_taken_as_resolved": "17%"}}}, "atoms_in_the_cell": {"Nb": 1, "O": 70, "Si": 5, "Ta": 23}, "density_g_per_cm3": 6.334, "youngs_modulus_gpa": 80.218, "mean_coordination": 5.172, "mean_bond_length_angstrom": 1.896, "formation_energy_ev_per_atom": -3.002, "static_dielectric_constant": 13.775, "refractive_index": 1.978, "tauc_gap_ev": 4.877, "bulk_modulus_gpa": 52.238, "shear_modulus_gpa": 32.24, "electronic_dielectric_constant": 3.764, "hse06_gap_between_levels_at_gamma_ev": 4.811, "failures": [], "structure_from_the_learned_potential": {"cubic_cell_side_angstrom": 11.314, "positions_angstrom": {"Nb": [[4.976, 7.293, 5.469]], "O": [[7.451, 5.195, 8.207], [5.326, 1.279, 10.606], [0.85, 6.817, 3.615], [8.628, 0.814, 3.58], [6.135, 1.212, 4.255], [7.014, 10.828, 8.694], [1.949, 5.238, 10.408], [11.265, 0.482, 4.423], [5.158, 2.924, 6.167], [0.072, 4.134, 8.446], [2.116, 9.571, 3.907], [9.064, 8.775, 6.929], [1.032, 10.566, 8.02], [8.369, 3.739, 10.462], [3.805, 4.096, 3.272], [4.531, 6.226, 10.023], [2.715, 7.958, 1.567], [11.019, 3.251, 0.134], [7.634, 9.419, 10.829], [7.928, 7.465, 2.531], [3.434, 1.362, 8.791], [2.404, 1.85, 3.368], [10.999, 3.752, 5.555], [4.331, 7.435, 3.646], [10.483, 0.736, 0.555], [5.419, 4.0, 8.818], [7.464, 6.348, 11.04], [2.651, 0.233, 5.607], [10.358, 5.84, 10.696], [0.833, 5.734, 6.146], [4.998, 0.162, 7.066], [5.114, 5.71, 6.43], [8.282, 2.38, 1.556], [9.046, 7.667, 9.35], [4.871, 8.8, 6.483], [9.566, 5.078, 3.364], [1.123, 4.203, 3.333], [3.449, 3.174, 10.617], [1.146, 1.788, 7.315], [7.425, 2.526, 6.996], [0.825, 1.16, 9.809], [6.591, 11.164, 1.441], [3.054, 8.288, 10.306], [5.613, 2.484, 2.075], [1.072, 9.944, 10.737], [9.773, 10.505, 8.995], [0.237, 7.871, 9.708], [8.0, 0.9, 10.675], [5.684, 8.061, 0.826], [10.08, 0.785, 6.674], [9.746, 9.519, 4.648], [5.069, 9.989, 10.025], [0.249, 8.259, 6.104], [6.791, 7.31, 4.936], [9.641, 8.019, 0.51], [1.994, 7.505, 7.889], [6.617, 5.173, 2.837], [3.301, 9.932, 8.207], [2.883, 0.806, 0.124], [7.471, 4.795, 5.338], [7.688, 11.279, 5.944], [5.839, 4.224, 0.153], [9.778, 1.969, 9.301], [1.284, 11.157, 2.046], [2.745, 7.328, 5.437], [2.68, 4.417, 7.891], [2.409, 3.442, 5.442], [9.612, 6.846, 5.049], [6.623, 8.416, 8.265], [4.023, 5.69, 1.25]], "Si": [[9.994, 8.294, 5.687], [1.461, 7.207, 6.418], [3.766, 1.602, 10.369], [10.214, 7.43, 10.438], [2.478, 3.391, 3.825]], "Ta": [[8.347, 9.238, 8.611], [1.754, 8.917, 9.189], [5.344, 9.83, 8.162], [7.95, 6.082, 3.975], [9.373, 0.014, 5.083], [3.675, 4.624, 9.435], [7.696, 7.877, 0.72], [6.45, 4.234, 6.848], [11.178, 5.229, 4.31], [0.257, 4.53, 10.241], [1.136, 3.66, 6.83], [1.021, 0.268, 0.182], [5.217, 4.337, 1.963], [7.029, 1.304, 2.533], [10.782, 0.714, 8.443], [6.222, 1.316, 6.132], [6.973, 4.782, 10.031], [1.63, 0.178, 3.852], [9.333, 2.121, 11.275], [6.525, 11.114, 10.769], [2.589, 0.304, 7.451], [2.452, 7.838, 3.429], [4.075, 7.312, 0.32]]}}, "structure_relaxed_by_dft": {"cubic_cell_side_angstrom": 11.308, "positions_angstrom": {"Nb": [[4.99, 7.294, 5.461]], "O": [[7.458, 5.2, 8.206], [5.323, 1.279, 10.605], [0.859, 6.795, 3.614], [8.618, 0.79, 3.565], [6.153, 1.248, 4.254], [6.99, 10.825, 8.678], [1.978, 5.279, 10.407], [11.267, 0.45, 4.426], [5.147, 2.914, 6.191], [0.077, 4.156, 8.456], [2.162, 9.567, 3.914], [9.059, 8.743, 6.935], [1.017, 10.544, 7.998], [8.382, 3.767, 10.468], [3.795, 4.102, 3.27], [4.595, 6.246, 10.006], [2.732, 7.96, 1.57], [11.044, 3.236, 0.112], [7.645, 9.42, 10.784], [7.943, 7.463, 2.547], [3.433, 1.383, 8.796], [2.414, 1.843, 3.361], [10.973, 3.746, 5.559], [4.347, 7.387, 3.641], [10.463, 0.732, 0.55], [5.42, 4.005, 8.805], [7.474, 6.362, 11.065], [2.655, 0.25, 5.616], [10.356, 5.846, 10.743], [0.828, 5.721, 6.142], [4.978, 0.164, 7.075], [5.12, 5.711, 6.425], [8.279, 2.39, 1.557], [9.039, 7.646, 9.353], [4.85, 8.817, 6.466], [9.544, 5.061, 3.342], [1.112, 4.185, 3.338], [3.463, 3.202, 10.624], [1.129, 1.796, 7.323], [7.439, 2.521, 6.982], [0.835, 1.119, 9.78], [6.59, 11.137, 1.436], [3.053, 8.271, 10.288], [5.59, 2.471, 2.058], [1.069, 9.929, 10.73], [9.753, 10.494, 8.981], [0.232, 7.857, 9.695], [7.994, 0.915, 10.654], [5.698, 8.096, 0.829], [10.057, 0.78, 6.656], [9.716, 9.482, 4.631], [5.066, 9.972, 10.031], [0.248, 8.248, 6.095], [6.802, 7.316, 4.946], [9.646, 8.058, 0.517], [1.992, 7.492, 7.891], [6.6, 5.169, 2.846], [3.282, 9.938, 8.221], [2.866, 0.831, 0.135], [7.459, 4.792, 5.339], [7.671, 11.241, 5.93], [5.838, 4.216, 0.145], [9.788, 1.98, 9.283], [1.277, 11.126, 2.044], [2.747, 7.318, 5.437], [2.68, 4.419, 7.891], [2.4, 3.435, 5.448], [9.613, 6.814, 5.05], [6.601, 8.399, 8.27], [4.03, 5.695, 1.223]], "Si": [[9.981, 8.27, 5.69], [1.46, 7.198, 6.418], [3.764, 1.625, 10.375], [10.206, 7.433, 10.448], [2.472, 3.386, 3.829]], "Ta": [[8.324, 9.216, 8.622], [1.737, 8.921, 9.179], [5.318, 9.817, 8.147], [7.944, 6.068, 3.971], [9.367, 11.298, 5.062], [3.679, 4.653, 9.433], [7.702, 7.898, 0.741], [6.44, 4.23, 6.859], [11.153, 5.225, 4.303], [0.276, 4.558, 10.251], [1.117, 3.677, 6.831], [1.008, 0.268, 0.186], [5.204, 4.333, 1.955], [7.025, 1.308, 2.512], [10.765, 0.699, 8.42], [6.23, 1.307, 6.134], [6.971, 4.809, 10.031], [1.645, 0.166, 3.85], [9.324, 2.132, 11.248], [6.516, 11.101, 10.755], [2.577, 0.326, 7.46], [2.463, 7.82, 3.434], [4.087, 7.335, 0.312]]}}, "run_times": ["melt and quench on the learned potential PET-MAD-S 1.6 (with VASP's single points, to correct its pressure), 6 runs (96 to 103 atoms): 5,715 to 7,752 s each on 4 vCPUs (AMD EPYC).", "r²SCAN+rVV10 relaxation in VASP, 6 runs (96 to 103 atoms): 408 to 1,117 s each on 16 vCPUs (AMD EPYC, Intel Xeon).", "r²SCAN response to a field in VASP, 4 runs (99 to 103 atoms): 1,815 to 4,096 s each on 16 vCPUs (AMD EPYC, Intel Xeon).", "r²SCAN+rVV10 force constants in VASP, 4 runs (99 to 103 atoms): 750 to 915 s each on 16 vCPUs (AMD EPYC).", "r²SCAN+rVV10 elastic constants in VASP, 6 runs (96 to 103 atoms): 794 to 1,453 s each on 16 vCPUs (AMD EPYC, Intel Xeon).", "HSE06 levels in VASP, 4 runs (99 to 103 atoms): 266 to 405 s each on 16 vCPUs (AMD EPYC).", "r²SCAN optical spectrum in VASP, 4 runs (99 to 103 atoms): 951 to 1,160 s each on 16 vCPUs (AMD EPYC).", "r²SCAN response to a field in VASP (again, by damped steps, as the Born charges had missed their sum rule), 2 runs (99 to 103 atoms): 1,837 to 3,315 s each on 16 vCPUs (Intel Xeon)."]}